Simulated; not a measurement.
{"formula": "Zr2IrIn", "space_group": "P4/mmm", "property": "magnetic ground state among collinear orders", "method": {"name": "r²SCAN", "program": "dft", "known_error": "On metals with no moment on V to Ni or in an f shell in our tests, it told rightly whether a magnet has a net moment or is an antiferromagnet in 4 of 7, gave moments to 7 of 18 that have no magnetic order, and made weak magnets' moments several times too large. Its competing phases and elements may have used any of our builds. Put on one zero, their energies agreed within 0.13 meV per atom in nine of ten, but about one magnetic run in fifty ended in another state."}, "notes": ["The moments are spins alone, and a site's is that within a sphere whose radius is about 0.4 of its atom's shortest bond.", "The values with spin–orbit coupling rest on a further run, with no atom moved and the spins started along c. All the others leave it out."], "caution": "Some of these results are doubtful; see the notes after them.", "values": {"magnetic_order": "antiferromagnetic", "kind_of_order_is_decided_in_this_method": true, "net_moment_μB_per_formula_unit": 0.0, "site_moments_μB": {"Zr": [0.23, -0.23], "Ir": [0.05, -0.05]}, "with_spin_orbit": {"sizes_of_spin_moments_μB": {"Zr": 0.21}}, "without_it_on_the_same_k_points": {"sizes_of_spin_moments_μB": {"Zr": 0.22}}, "list_of_orders": [{"order": "the ground state's order (spins opposed in none of the Zr–Zr pairs at 3.66 Å and 1/5 at 4.77 Å)", "energy_meV_per_magnetic_atom": -7.7}, {"order": "parallel spins", "energy_meV_per_magnetic_atom": 0}, {"order": "spins opposed in all of the Zr–Zr pairs at 3.66 Å and all at 4.77 Å", "energy_meV_per_magnetic_atom": 1.2}, {"order": "no moments", "energy_meV_per_magnetic_atom": 5.4}]}, "structure": {"cell": {"a": 3.073, "c": 8.418}, "sites": [["Zr", "2g", 0, 0, 0.2171], ["Ir", "1c", 0.5, 0.5, 0], ["In", "1d", 0.5, 0.5, 0.5]], "relaxed_in": "r²SCAN", "starting_structure": "a calculated one from the Alexandria database"}, "ground_state": {"method": "r²SCAN", "program": "dft", "energy_above_hull_meV_per_atom": 85}, "notes_on_the_results": {"notes": ["By their coarse meshes of k-points, the list's energies can be several meV off.", "Spins are parallel out to 4.35 Å, and opposed in 1/5 of the Zr–Zr pairs at 4.77 Å and in half at 5.67 Å. The spins form (001) layers 3.7 to 4.8 Å apart, two up and two down. DFT often gives a metal weak moments that the real one lacks, so this one's may not be real.", "This is the lowest state found from 13 collinear starts. The list's distances and energies, per Zr, are from rougher runs with fewer k-points, on the structure relaxed from parallel spins. With the two compared states relaxed and with the full k-points, this state lies 6.1 meV per Zr below parallel spins."]}}